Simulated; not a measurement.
{"formula": "Rh3AuZn4", "space_group": "Pmmm", "property": "relaxed structure and formation energy", "method": {"name": "r²SCAN", "program": "dft", "known_error": "On alloys and other crystals with few anions or none in our tests, it missed measured formation enthalpies by 0.05 eV per atom and volumes by 1.5% on average. Its competing phases and elements may have used one too. Put on one zero, their energies agreed within 0.13 meV per atom in nine of ten, but about one magnetic run in fifty ended in another state."}, "notes": ["A learned potential took the relaxation's first steps, and DFT finished it. No distortion of lower symmetry was looked for, except any that an order of spins or orbitals brings, so the crystal may be unstable against one.", "The values with spin–orbit coupling rest on a further run, with no atom moved. All the others leave it out.", "The hull is built from a list of measured and predicted phases of these elements, in the same method. Most of those were relaxed by a learned potential and then loosely by DFT, which in a few left the potential's cell as it was.", "In our tests the cohesive energies of 22 transition metals missed by 0.4 eV per atom on average, and a compound carries its elements' errors in proportion.", "The states at the Fermi level are averaged over about 0.1 eV.", "A label such as Rh1 counts that element's sites, in the structure's order.", "The formation energy is relative to fcc Rh, fcc Au and hcp Zn.", "Our list of phases has no other structure of this formula, so none was compared."], "values": {"formation_energy_eV_per_atom": -0.433, "energy_above_hull_meV_per_atom": 7, "cohesive_energy_eV_per_atom": 3.64, "band_gap_eV": 0.0, "states_at_fermi_level_per_eV_per_atom": 0.29, "unenhanced_sommerfeld_coefficient_mJ_per_K2_per_mol_of_atoms": 0.68, "density_g_per_cm3": 11.56, "volume_Å3_per_atom": 13.77, "magnetic_order": "none", "formation_energy_with_spin_orbit_eV_per_atom": -0.436, "band_gap_with_spin_orbit_eV": 0.0, "states_at_fermi_level_with_spin_orbit_per_eV_per_atom": 0.29, "dimensions_of_bonding": 3, "is_polar": false, "nearest_neighbours_Å": {"Rh–Zn": 2.54, "Au–Zn": 2.62}, "neighbours": {"Rh1": "8 Zn (4 at 2.54 and 4 at 2.62 Å) and 6 Rh (4 at 3.00 and 2 at 3.12 Å)", "Rh2": "8 Zn (2 at 2.59, 4 at 2.62 and 2 at 2.65 Å), 2 Au at 2.95 Å and 4 Rh (2 at 3.00 and 2 at 3.12 Å)", "Au": "8 Zn (4 at 2.62 and 4 at 2.70 Å), 4 Rh at 2.95 Å and 2 Au at 3.12 Å", "Zn1": "8 Rh (4 at 2.62 and 4 at 2.65 Å) and 4 Zn at 2.90 Å", "Zn2": "4 Rh at 2.59 Å, 4 Au at 2.62 Å and 6 Zn (4 at 3.04 and 2 at 3.12 Å)", "Zn3": "6 Rh (2 at 2.54 and 4 at 2.62 Å), 2 Au at 2.70 Å and 6 Zn (2 at 2.90, 2 at 3.04 and 2 at 3.12 Å)"}, "lowest_mixture_of_other_formulas": [{"formula": "Rh5AuZn6", "space_group": "Immm", "share_of_atoms": 0.5, "formation_energy_eV_per_atom": -0.444, "structure_is_from": "Alexandria"}, {"formula": "Rh2AuZn3", "space_group": "Cmmm", "share_of_atoms": 0.5, "formation_energy_eV_per_atom": -0.436, "structure_is_by_analogy": true}], "energy_above_that_mixture_meV_per_atom": 7}, "structure": {"cell": {"a": 3.117, "b": 4.202, "c": 8.41}, "sites": [["Rh", "1a", 0, 0, 0], ["Rh", "2r", 0, 0.5, 0.2542], ["Au", "1c", 0, 0, 0.5], ["Zn", "1f", 0.5, 0.5, 0], ["Zn", "1h", 0.5, 0.5, 0.5], ["Zn", "2s", 0.5, 0, 0.2382]], "relaxed_in": "r²SCAN", "before_relaxation": {"source": "a calculated one from the Alexandria database", "space_group": "Pmmm", "cell": {"a": 3.161, "b": 4.252, "c": 8.509}, "sites": [["Rh", "1a", 0, 0, 0], ["Rh", "2r", 0, 0.5, 0.2544], ["Au", "1c", 0, 0, 0.5], ["Zn", "1f", 0.5, 0.5, 0], ["Zn", "1h", 0.5, 0.5, 0.5], ["Zn", "2s", 0.5, 0, 0.2384]]}}, "notes_on_the_results": {"notes": ["The relaxed crystal is itself among the listed phases, one from Alexandria.", "No lower state came from starting with parallel spins."]}, "run_times": {"relaxation_and_ground_state": ["The learned potential PET-MAD, first guess at the structure, which DFT may not use (8 atoms): 11 s on 4 vCPUs (Intel Xeon).", "r²SCAN single point, 5 runs (8 atoms): from 8 s (288 k-points, light settings) to 23 s (792 k-points) on 4 vCPUs (Intel Xeon), summing to 71 s.", "r²SCAN relaxation, 2 runs (8 atoms, 4 steps): 18 s (378 k-points) and 29 s (792 k-points) on 4 vCPUs (Intel Xeon 6975P-C).", "r²SCAN single point with band energies (8 atoms, 420 k-points, bands at 342 k-points): 19 s on 4 vCPUs (AMD EPYC 9R45).", "r²SCAN single point with density of states (8 atoms, 216 k-points, 1,728-point k-mesh for the density of states): 5 s on 16 vCPUs (AMD EPYC).", "r²SCAN+SOC single point with density of states (8 atoms, 216 k-points, 1,728-point k-mesh for the density of states): 3 s on one H100 GPU.", "Together these used 11 vCPU-minutes and 3 s of an H100."]}}